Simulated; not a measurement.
{"formula": "Y2Ru3Ga5", "space_group": "Ibam", "property": "Bader charges", "method": {"name": "r²SCAN, with Bader's analysis of the density", "program": "our DFT code", "known_error": "In our tests on over 100 crystals, our DFT code's and VASP's mean charges of an element differed by 0.01 e in the median, and by about 0.3 e at most, in perchlorates, where our DFT code's match a calculation with all the electrons."}, "notes": ["Sites are numbered by element in the order of the structure's list, and are given only where an element's atoms differ by 0.05 e or more.", "A Bader charge is not an oxidation state: in a salt it's usually smaller, and in an alloy it also counts how the atoms share the space.", "Our own script averages the atoms' charges, and gives any maximum of the density on a bond between two like atoms of a non-metal or metalloid to those atoms.", "Electrons between the atoms, as in an electride, count as an atom's unless the density has a maximum there.", "The remaining notes are on the crystal's structure and ground state.", "r²SCAN can give a metal moments that are too large, or that the real one lacks, and can choose the wrong order."], "caution": "The crystal's structure or ground state is in some doubt; see the notes after the results.", "structure": {"cell": {"a": 9.674, "b": 12.897, "c": 5.676}, "sites": [["Y", "8j", 0.2286, 0.3562, 0], ["Ru", "4a", 0, 0, 0.25], ["Ru", "8j", 0.0757, 0.6517, 0], ["Ga", "4b", 0.5, 0, 0.25], ["Ga", "8g", 0, 0.2006, 0.25], ["Ga", "8j", 0.1861, 0.0847, 0]], "relaxed_in": "r²SCAN", "starting_structure": "a calculated one from the Open Quantum Materials Database"}, "values": {"mean_charges_e": {"Y": 1.71, "Ru": -0.99, "Ga": -0.09}, "charges_of_unlike_sites_e": {"Ru1": -0.71, "Ru2": -1.12, "Ga1": 0.07, "Ga2": -0.08, "Ga3": -0.19}, "mean_basin_volumes_Å3": {"Y": 15.4, "Ru": 21.0, "Ga": 16.7}}, "ground_state": {"method": "r²SCAN", "program": "our DFT code", "energy_above_hull_meV_per_atom": 11, "magnetic_order": "ferromagnetic", "kind_of_order_is_decided_in_this_method": false}, "notes_on_the_results": {"notes": ["The remaining notes are on the crystal's structure and ground state.", "The magnetic order is undecided, since the lowest states are too close to rank with confidence.", "The ground state leaves out spin–orbit coupling, which is strong on Ru, and can change or remove the moments, and with them the order and any gap."]}, "run_times": {"this_property": ["Our DFT code, r²SCAN single point with Bader charges (20 atoms, 324 k-points, spin-polarised): 97 s on 16 vCPUs (AMD EPYC)."]}}